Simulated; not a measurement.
{"formula": "AgBiO3", "space_group": "C2/m", "property": "relaxed structure and formation energy", "method": {"name": "r²SCAN", "program": "dft", "known_error": "On oxides and halides in our tests, it missed measured formation enthalpies by 0.07 eV per atom and volumes by 1% on average. Its competing phases and elements may have used any of our builds. Put on one zero, their energies agreed within 0.13 meV per atom in nine of ten, but about one magnetic run in fifty ended in another state."}, "notes": ["A learned potential took the relaxation's first steps, and DFT finished it. No distortion of lower symmetry was looked for, except any that an order of spins or orbitals brings, so the crystal may be unstable against one.", "The values with spin–orbit coupling rest on a further run, with no atom moved. All the others leave it out. In our tests on four compounds of Pb, formation energies lay 0.12 eV per atom below measured enthalpies on average without the coupling, and 0.03 below with it.", "The hull is built from a list of measured and predicted phases of these elements, in the same method. Most of those were relaxed by a learned potential and then loosely by DFT, which in a few left the potential's cell as it was.", "In our tests the cohesive energies of 22 transition metals missed by 0.4 eV per atom on average, and a compound carries its elements' errors in proportion.", "Without spin–orbit coupling, which lowers free atoms of Tl, Pb, Bi and Po, the cohesive energy is too high.", "A label such as O1 counts that element's sites, in the structure's order.", "The formation energy is relative to fcc Ag, rhombohedral Bi and O₂ molecules.", "r²SCAN puts Cu's and Ag's filled d levels too high, so such a compound's gap is typically 0.8 to 1.5 eV too narrow, and can close."], "structure": {"cell": {"a": 5.718, "b": 9.786, "c": 6.095, "beta": 116.22}, "sites": [["Ag", "4i", 0.1723, 0, 0.3837], ["Bi", "4g", 0, 0.3306, 0], ["O", "4i", 0.4895, 0, 0.2218], ["O", "8j", 0.0886, 0.1845, 0.7903]], "relaxed_in": "r²SCAN", "before_relaxation": {"source": "a calculated one from the Alexandria database", "space_group": "C2/m", "cell": {"a": 5.806, "b": 9.988, "c": 6.232, "beta": 117.07}, "sites": [["Ag", "4i", 0.1738, 0, 0.3814], ["Bi", "4g", 0, 0.3306, 0], ["O", "4i", 0.4934, 0, 0.2247], ["O", "8j", 0.0828, 0.1835, 0.7893]]}}, "values": {"formation_energy_eV_per_atom": -0.663, "energy_above_hull_meV_per_atom": 60, "cohesive_energy_eV_per_atom": 3.4, "band_gap_eV": 0.0, "states_at_fermi_level_per_eV_per_atom": null, "unenhanced_sommerfeld_coefficient_mJ_per_K2_per_mol_of_atoms": null, "density_g_per_cm3": 7.92, "volume_Å3_per_atom": 15.3, "magnetic_order": "none", "formation_energy_with_spin_orbit_eV_per_atom": -0.57, "band_gap_with_spin_orbit_eV": 0.0, "states_at_fermi_level_with_spin_orbit_per_eV_per_atom": null, "dimensions_of_bonding": 3, "is_polar": false, "nearest_neighbours_Å": {"Bi–O": 2.12, "Ag–O": 2.28}, "neighbours": {"Ag": "4 O (2 at 2.28, 1 at 2.33 and 1 at 2.42 Å) and 1 Ag at 2.89 Å [AgO₄, with angles of 89, 105 and 124°]", "Bi": "6 O (2 at 2.12, 2 at 2.13 and 2 at 2.16 Å) [BiO₆ octahedron, angles 80 to 96°]", "O1": "2 Bi at 2.16 Å and 2 Ag at 2.33 and 2.42 Å", "O2": "2 Bi at 2.12 and 2.13 Å and 1 Ag at 2.28 Å"}, "shortest_distances_of_other_pairs_Å": {"Bi–Bi": 3.27, "Ag–Bi": 3.76}, "lowest_mixture_of_other_formulas": [{"formula": "BiO2", "space_group": "C2/c", "share_of_atoms": 0.6, "formation_energy_eV_per_atom": -1.1, "structure_is_from": "the Materials Project"}, {"formula": "AgO", "space_group": "P2_1/c", "share_of_atoms": 0.4, "formation_energy_eV_per_atom": -0.156, "structure_is_from": "the Materials Project"}], "energy_above_that_mixture_meV_per_atom": 60}, "measured": ["Measured on AgBiO3 (R-3): band gap 0.87 eV (powder, UV-vis spectra).", "Measured on AgBiO3 (ilmenite-type, R-3): density 8.18 g/cm³ (296 K, from unit cell, neutron powder diffraction).", "Measured on AgBiO3 (R-3): optical gap 0.87 eV (diffuse reflectance).", "Measured on AgBiO3 (R-3): optical gap 0.8 eV (diffuse reflectance).", "Measured on AgBiO3 (R-3): volume 14.81 Å³/atom (diffraction)."], "notes_on_the_results": {"notes": ["Through its 4 O, Ag shares an edge with 1 Ag, and corners with 8 Bi. Through its 6 O, Bi shares edges with 3 Bi, and corners with 8 Ag.", "Another structure of this formula, a measured one (COD 1509237) in space group R-3, lies 1 meV per atom above the crystal, which counts as a tie, and its volume is about 4% smaller.", "No lower state came from starting with parallel or opposed spins.", "It has no gap, as the valence and conduction bands overlap, by at least 0.04 eV.", "With spin–orbit coupling it has no gap, as the valence and conduction bands overlap by at least 0.03 eV. Without it there is none, as they overlap by at least 0.04 eV. The two overlaps come from different k-points, so a change in them needn't all be the coupling's.", "No value is given for the states at the Fermi level or the Sommerfeld coefficient, since the states vary too steeply with energy there for an average to describe them."]}, "run_times": {"relaxation_and_ground_state": ["The learned potential PET-MAD, first guess at the structure, which DFT may not use (10 atoms): 11 s on 4 vCPUs (Intel Xeon).", "r²SCAN single point, 8 runs (10 atoms): from 9 s (5×5×5 k-mesh, light settings) to 19 s (5×5×5 k-mesh, spin-polarised, light settings) on 4 vCPUs (AMD EPYC), summing to 99 s.", "r²SCAN single point, 5 runs: from 6 s (20 atoms, 75 k-points, spin-polarised, light settings) to 17 s (20 atoms, 90 k-points, spin-polarised, light settings) on 16 vCPUs, summing to 52 s.", "r²SCAN relaxation (10 atoms, 240 k-points, 6 steps): 6 s on 16 vCPUs (AMD EPYC).", "r²SCAN single point with band energies, 3 runs (10 atoms, 7×7×7 k-mesh): from 8 s (bands at 27 k-points) to 23 s (bands at 1,482 k-points) on 16 vCPUs, summing to 42 s.", "r²SCAN single point with band energies (10 atoms, 7×7×7 k-mesh, bands at 17 k-points): 17 s on 4 vCPUs (AMD EPYC).", "r²SCAN single point with density of states (10 atoms, 5×5×5 k-mesh, 10×10×10 k-mesh for the density of states): 9 s on 16 vCPUs (AMD EPYC).", "r²SCAN+SOC single point with density of states (10 atoms, 5×5×5 k-mesh, 10×10×10 k-mesh for the density of states): 32 s on 16 vCPUs (AMD EPYC).", "r²SCAN+SOC single point with band energies (10 atoms, 5×5×5 k-mesh, bands at 15 k-points): 9 s on 16 vCPUs (AMD EPYC).", "Together these used 48 vCPU-minutes."]}}